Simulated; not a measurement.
{"formula": "Ca2Ni4ZnSb3", "space_group": "P-4m2", "property": "Mössbauer parameters", "of": {"nucleus": "121Sb"}, "method": {"name": "r²SCAN", "program": "dft", "known_error": "In our tests its isomer shifts missed 16 measured ones by 0.5 mm/s on average, and its quadrupole couplings missed 83 measured ones of various elements, three of them Sb's, by 10% in the median."}, "notes": ["The parameters are for atoms at rest. Velocities are for the γ ray of 37.13 keV. The coupling is eQVzz, for the ground level's tabulated quadrupole moment Q of −543 mb (Stone, IAEA, INDC(NDS)-0833, 2021). A site's number counts its element's sites in the structure's order.", "The isomer shift is against InSb, from the density at the nucleus by a straight line that is fitted to the measured shifts of 16 sites. In our tests that line put InSb itself at +0.47 mm/s, and not at zero. How well it ranks similar crystals hasn't been tested.", "Spin–orbit coupling is left out, which can move the gradients at and beside Sb. In our tests it moved some heavy elements' by next to nothing, and Bi's in Bi₂Se₃ by over half."], "caution": "Some of these results are doubtful; see the notes after them.", "structure": {"cell": {"a": 4.292, "c": 10.102}, "sites": [["Ca", "2g", 0, 0.5, 0.2481], ["Ni", "1a", 0, 0, 0], ["Ni", "1b", 0.5, 0.5, 0], ["Ni", "2g", 0, 0.5, 0.6223], ["Zn", "1c", 0.5, 0.5, 0.5], ["Sb", "1d", 0, 0, 0.5], ["Sb", "2g", 0, 0.5, 0.867]], "relaxed_in": "r²SCAN", "starting_structure": "a calculated one from the Alexandria database"}, "values": {"sites": {"Sb1": {"isomer_shift_mm_per_s": 1.97, "quadrupole_coupling_mm_per_s": 2.95, "Vzz_1e21_V_per_m2": -6.73, "asymmetry": 0, "Vzz_axis": "along c"}, "Sb2": {"isomer_shift_mm_per_s": 2.07, "quadrupole_coupling_mm_per_s": -0.05}}, "mean_isomer_shift_mm_per_s": 2.04}, "ground_state": {"method": "r²SCAN", "program": "dft", "energy_above_hull_meV_per_atom": 17, "magnetic_order": "none"}, "notes_on_the_results": {"notes": ["At Sb2, a coarser mesh of k-points changes the quadrupole coupling by 0.04 mm/s.", "So its gradient, in 10²¹ V/m², isn't given as a value: Vzz = +0.120 at right angles to c and η = 0.24.", "By Löwdin's projections, Sb1's valence shell holds 1.60 s and 4.01 p electrons, of which the p orbital along the axis of Vzz holds 1.33 electrons, and the two across it 1.34 each on average; Sb2's valence shell holds 1.58 s and 3.88 p electrons, of which the p orbital along the axis of Vzz holds 1.32 electrons, and the two across it 1.28 each on average. These counts move charge from anions to cations, so they compare only between sites with like neighbours, and to about 0.03 electron. In our tests an imbalance of under 0.2 electron followed the gradient poorly. In a few test crystals an s electron was worth about −19 mm/s of shift, and a p electron +1."]}, "run_times": {"this_property": ["r²SCAN single point with electric field gradients (10 atoms, 2,250 k-points): 45 s on 16 vCPUs (AMD EPYC).", "r²SCAN single point with electric field gradients (10 atoms, 968 k-points): 72 s on 4 vCPUs (AMD EPYC).", "r²SCAN single point (10 atoms, 486 k-points): 66 s on 4 vCPUs (AMD EPYC).", "Together these used 21 vCPU-minutes."]}}